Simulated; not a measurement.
{"formula": "Ti4Zn3Al2", "space_group": "C2/m", "property": "altermagnetism and spin splitting", "method": {"name": "r²SCAN", "program": "dft", "known_error": "Its classing of a given order agreed with a second analysis for all 137 antiferromagnets in our tests, so it is as sure as the calculated order and structure."}, "notes": ["In the calculated order, spins are parallel out to 3.99 Å, and opposed in all of the Ti1–Ti2 pairs at 4.14 Å and in all of the Ti2–Ti2 pairs at 4.23 Å. An element's sites are numbered as they come in the structure. The real crystal's pattern can be another.", "The remaining notes are on the crystal's structure and ground state.", "r²SCAN can give a metal moments that are too large, or that the real one lacks, and can choose the wrong order."], "caution": "The crystal's structure or ground state is in some doubt; see the notes after the results.", "structure": {"cell": {"a": 9.247, "b": 3.786, "c": 8.459, "beta": 107.06}, "sites": [["Ti", "4i", 0.0211, 0, 0.6665], ["Ti", "4i", 0.3244, 0, 0.1136], ["Zn", "2a", 0, 0, 0], ["Zn", "4i", 0.3132, 0, 0.4423], ["Al", "4i", 0.3486, 0, 0.7773]], "relaxed_in": "r²SCAN", "starting_structure": "a calculated one from the Alexandria database"}, "values": {"is_altermagnet": false, "largest_spin_moment_within_a_sphere_μB": 0.85}, "ground_state": {"method": "r²SCAN", "program": "dft", "energy_above_hull_meV_per_atom": 110, "magnetic_order": "antiferromagnetic", "kind_of_order_is_decided_in_this_method": false}, "notes_on_the_results": {"notes": ["It isn't an altermagnet, since a translation takes one spin's atoms to the other's, which makes the two spins' bands the same at every k-point. None of the orders that were searched is one.", "The remaining notes are on the crystal's structure and ground state.", "The magnetic order is undecided, since the lowest states are too close to rank with confidence."]}}